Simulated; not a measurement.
{"formula": "Ti2Co3Si", "space_group": "P6_3/mmc", "property": "electric field gradients and quadrupole couplings", "method": {"name": "r²SCAN", "program": "dft", "known_error": "In our tests on 74 crystals, none a known magnet or with a U, 83 quadrupole couplings lay typically 10% from the measured ones, but small ones can be far off, and in four salts with nearly degenerate d orbitals Fe's Mössbauer splittings were mostly 1.6 to 3 times too large."}, "notes": ["The gradients are for atoms at rest. Vzz is the tensor's principal value of largest size. A coupling is the size of eQVzz/h, for the isotope's tabulated quadrupole moment Q (Stone, IAEA, INDC(NDS)-0833, 2021).", "The gradients are those of the magnetic state, whose order, uneven filling of the orbitals or slight distortion can give a site a gradient or an asymmetry that the structure's symmetry forbids. Where it makes a site's atoms differ, the largest is given. An NQR line leaves out the hyperfine field of that order, which would split it.", "The remaining notes are on the crystal's structure and ground state.", "r²SCAN puts the magnetic metals Cr, Fe and Co too low in energy beside many of their compounds, so one that has been made can seem unstable, most of all where that element is among its competing phases."], "caution": "Some of these results are doubtful; see the notes after them.", "structure": {"cell": {"a": 4.785, "c": 7.295}, "sites": [["Ti", "4f", "1/3", "2/3", 0.061], ["Co", "6h", 0.8291, 0.6582, 0.25], ["Si", "2a", 0, 0, 0]], "relaxed_in": "r²SCAN", "starting_structure": "a calculated one from the Open Quantum Materials Database"}, "values": {"sites": {"Ti": {"Vzz_1e21_V_per_m2": 0.3, "asymmetry": 0.0, "isotope": "49Ti", "quadrupole_coupling_size_MHz": 1.78, "highest_NQR_line_MHz": 0.381}, "Co": {"Vzz_1e21_V_per_m2": 2.65, "asymmetry": 0.73, "Vzz_axis": "at right angles to c", "isotope": "59Co", "quadrupole_coupling_size_MHz": 27.0, "highest_NQR_line_MHz": 5.45}, "Si": {"Vzz_1e21_V_per_m2": -2.48, "asymmetry": 0.0}}}, "ground_state": {"method": "r²SCAN", "program": "dft", "energy_above_hull_meV_per_atom": 94, "magnetic_order": "ferromagnetic", "kind_of_order_is_decided_in_this_method": false}, "notes_on_the_results": {"notes": ["By Löwdin's projections, Co's d orbitals hold 7.94 electrons, and dxy + dx²−y² − (dxz + dyz)/2 − dz² is +0.04, with z along the axis of Vzz. These counts move charge from anions to cations, so they compare only between sites with like neighbours, and to about 0.03 electron. A positive imbalance makes Vzz more positive, but uneven p orbitals, which aren't counted, often outweigh it.", "At Ti and Si, a coarser mesh of k-points may change the gradient by up to a quarter, or by 0.04 × 10²¹ V/m² where it is small.", "The remaining notes are on the crystal's structure and ground state.", "The magnetic order is undecided, since the lowest states are too close to rank with confidence. DFT often gives a metal weak moments that the real one lacks, so this one's may not be real."]}, "run_times": {"this_property": ["r²SCAN single point with electric field gradients, 2 runs (12 atoms, spin-polarised): 38 s (847 k-points) and 60 s (1,521 k-points) on 16 vCPUs (AMD EPYC).", "r²SCAN single point (12 atoms, 847 k-points, spin-polarised): 41 s on 16 vCPUs (AMD EPYC).", "Together these used 37 vCPU-minutes."]}}